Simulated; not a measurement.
{"material": "P2₁/c MoO₂(010) on Fm-3m ThN(111)", "family": "joints between two conductors", "design": {"substrate": "ThN", "film": "MoO2", "fit": 1}, "method": "One abrupt interface between two stoichiometric slabs in vacuum, at 0 K, with the film strained to the substrate. Indices are on the axes of each space group's standard setting. Each crystal was relaxed beforehand in r²SCAN+rVV10 in VASP. The learned potential PET-MAD ranked its faces and endings, and with D3 chose the arrangement, and but for magnetic metals and some other magnets set the film's thinning and inner displacements and each slab's far face, which DFT holds as they are. r²SCAN+rVV10 in our DFT code (PAW, 480 eV, dipole correction) relaxed up to 6 Å on each side of the interface, and the same atoms of each slab alone, for up to three pairs of endings. The values are those of the pair with the highest work of separation less the cost of its two cuts, which is the potential's less what the bare slabs gain in DFT.", "check_against_measurements": {"summary": "The works were compared with published values for 30 pairs. The 6 pairs of solid elements, whose values rest on estimated surface energies, were 0.27 J/m² off (root mean square), but the 24 of a metal on a carbide, nitride or boride, mostly measured as liquid drops and then raised by 28% (the median by which the solid metals' calculated surface energies exceed their liquids' measured surface tensions), were 1.3 J/m² too high on average, and their differences hardly beat predicting none (1.15 against 1.26 J/m²). The work functions of 41 faces, nearly all of elements, were 0.31 eV off, and 0.11 eV too low on average. Works between other compounds, and the distance, are unchecked. About a fifth of the library was added after this comparison: most of its magnets, ordered alloys and semimetals, every crystal of over 24 atoms, and those with Pr, Nd or a noble gas.", "properties": {"work of separation": {"bar": "missed, with an error in a change of 1.18 J/m², against a bar of 0.45 and 1.44 for predicting no change", "least_change_taken_as_resolved": "1.45 J/m²"}, "contact potential": {"bar": "missed, with an error in a change of 0.41 eV, against a bar of 0.30 and 0.82 for predicting no change", "least_change_taken_as_resolved": "0.45 eV"}}}, "warnings": ["MoO₂ is taken to have no magnetic order, and so has no spin here, whether or not r²SCAN would give it a moment.", "Nothing tests how far the two crystals would react in time, or whether this interface could be grown. Other faces, endings or oxygen contents can give very different values."], "substrate": {"formula": "ThN", "space_group": "Fm-3m", "lattice_lengths_A": [5.16, 5.16, 5.16], "face": "(111)", "cells_in_the_ending": 1, "outer_planes_before_relaxing": "Th, N at 1.5 Å, Th at 3.0 Å", "on_the_relaxed_bare_face": "each element's outermost atom lies at a depth of 0.0 Å for Th and 1.4 Å for N", "bare_work_function_eV": 3.72}, "film": {"formula": "MoO2", "space_group": "P2_1/c", "lattice_lengths_A": [5.534, 4.865, 5.636], "face": "(010)", "cells_in_the_ending": 1, "outer_planes_before_relaxing": "O₂, Mo₂ at 1.1 Å, O₂ at 2.1 Å, O₂ at 2.5 Å", "on_the_relaxed_bare_face": "each element's outermost atom lies at a depth of 0.0 Å for O and 1.3 Å for Mo", "note": "The lattice lengths are the unstrained crystal's, and the bare levels the strained film's.", "bare_work_function_eV": 6.12}, "fit": "3 cells of MoO₂(010) on 7 of ThN(111), with [102] along [2-31], in 80.7 Å² and 146 atoms; the film is strained by +1.0% and −1.2% in the plane and +0.1% along its normal", "values": {"work_of_separation_J_per_m2": 3.45, "shortest_distance_across_A": 2.14, "contact_potential_eV": 2.4}, "standard_errors": {}, "definitions": {"work_of_separation_J_per_m2": "The energy to part the interface into two relaxed slabs, with the film still strained.", "shortest_distance_across_A": "The shortest distance between an atom of the substrate and one of the film.", "contact_potential_eV": "The film's work function less the substrate's, on the bare faces that join."}, "search": ["the learned potential PET-MAD, with D3's dispersion, relaxed 64 placings of 2 pairs of endings, and has a work of separation of 3.05 J/m² for this one", "ThN ends, before relaxing and in one cell of its face, in Th, N at 1.5 Å, Th at 3.0 Å", "MoO₂ ends, before relaxing and in one cell of its face, in O₂, Mo₂ at 1.1 Å, O₂ at 2.1 Å, O₂ at 2.5 Å"], "other_endings": [], "bonding": "shortest distance across 2.14 Å (O–Th, the film's atom first); contacts within 1.17 times their covalent radii and 0.7 Å of both atoms' shortest: O–Th 16.1 per nm² at 2.14–2.76 Å, Mo–Th 2.5 per nm² at 2.89–3.03 Å", "structure": {"cell_A": [[-1.824, 9.48, 0.0], [-7.298, -6.32, 0.0], [0.0, 0.0, 38.4]], "symbols": "N Th N Th N Th N Th N Th N Th N Th N Th N Th N Th N Th N Th N Th N Th N Th N Th N Th N Th N Th N Th N Th N Th N Th N Th N Th N Th N Th N Th O O Mo Mo O O O O Mo Mo O O O O Mo Mo O O O O Mo Mo O O O O Mo Mo O O O O Mo Mo O O O O Mo Mo O O O O Mo Mo O O O O Mo Mo O O O O Mo Mo O O O O Mo Mo O O O O Mo Mo O O O O Mo Mo O O O O Mo Mo O O O O Mo Mo O O", "substrate_atoms": 56, "positions_from_the_learned_potential_A": [[-3.65, -2.11, 7.44], [-5.48, -3.16, 8.2], [-5.47, -1.05, 10.07], [-3.65, -2.11, 11.32], [-5.47, -3.16, 12.77], [-5.47, -1.06, 14.25], [-3.65, -2.16, 15.7], [-5.52, -3.16, 17.26], [-5.48, 1.05, 7.44], [-7.3, 0.0, 8.2], [-7.3, 2.11, 10.07], [-5.48, 1.05, 11.32], [-7.31, 0.0, 12.77], [-7.31, 2.12, 14.3], [-5.44, 1.1, 15.76], [-7.32, -0.05, 16.99], [-1.83, 1.05, 7.44], [-3.65, 0.0, 8.2], [-3.65, 2.11, 10.07], [-1.83, 1.05, 11.32], [-3.63, 0.01, 12.78], [-3.67, 2.12, 14.27], [-1.77, 1.0, 15.72], [-3.6, -0.04, 17.1], [-3.65, 4.21, 7.44], [-5.48, 3.16, 8.2], [-5.47, 5.27, 10.07], [-3.65, 4.21, 11.32], [-5.48, 3.15, 12.78], [-5.47, 5.28, 14.31], [-3.7, 4.3, 15.82], [-5.55, 3.26, 17.18], [-7.3, 4.21, 7.44], [-0.0, 0.0, 8.2], [-7.3, -4.21, 10.07], [-7.3, 4.21, 11.32], [-1.83, 9.47, 12.78], [-7.28, -4.24, 14.3], [-7.32, 4.2, 15.78], [-7.28, -6.28, 17.42], [-7.3, -2.11, 7.44], [-1.83, 3.16, 8.2], [-1.82, 5.27, 10.07], [-7.3, -2.11, 11.32], [-1.82, 3.17, 12.77], [-1.86, 5.27, 14.27], [-7.26, -2.14, 15.67], [-1.83, 3.12, 17.03], [-1.83, 7.37, 7.44], [-3.65, 6.32, 8.2], [-1.82, -1.05, 10.07], [-1.83, 7.37, 11.32], [-3.66, 6.32, 12.78], [-1.79, -1.07, 14.34], [-1.89, 7.4, 15.87], [-3.72, 6.35, 17.41], [-2.33, 0.13, 30.96], [-4.64, 6.76, 30.66], [-6.52, 3.12, 29.62], [-5.56, 5.52, 29.52], [-8.02, 1.99, 28.74], [-1.7, 5.79, 28.65], [-3.49, 7.87, 28.29], [-4.29, 5.1, 28.22], [-2.0, 8.61, 27.19], [-2.92, 6.32, 27.13], [-7.91, 3.5, 26.24], [-1.4, 7.05, 26.13], [-1.41, -0.31, 25.83], [-4.27, 6.66, 25.74], [-6.58, 3.16, 24.78], [-5.62, 5.45, 24.71], [-7.95, 1.95, 23.76], [-1.68, 5.77, 23.67], [-3.53, 7.89, 23.34], [-4.3, 5.14, 23.26], [-1.98, 8.6, 22.36], [-2.93, 6.31, 22.26], [-7.94, 3.51, 21.34], [-1.49, 7.1, 21.15], [-1.25, -0.3, 20.74], [-4.18, 6.56, 20.62], [-6.61, 3.06, 20.08], [-5.66, 5.36, 19.82], [-7.24, 1.83, 18.52], [-1.74, 5.71, 18.58], [-5.97, 4.34, 30.96], [-6.47, 1.5, 30.66], [-1.05, 4.17, 29.62], [-7.39, 0.26, 29.52], [-2.55, 3.05, 28.74], [-3.53, 0.53, 28.65], [-5.32, 2.61, 28.29], [-6.11, -0.17, 28.22], [-3.82, 3.35, 27.19], [-4.74, 1.05, 27.13], [-2.43, 4.55, 26.24], [-3.22, 1.78, 26.13], [-5.06, 3.91, 25.83], [-6.09, 1.39, 25.74], [-1.1, 4.21, 24.78], [-7.44, 0.18, 24.71], [-2.47, 3.02, 23.81], [-3.51, 0.49, 23.73], [-5.31, 2.61, 23.41], [-6.1, -0.17, 23.3], [-3.76, 3.35, 22.4], [-4.7, 1.05, 22.34], [-2.43, 4.56, 21.33], [-3.16, 1.78, 21.36], [-5.06, 3.82, 20.94], [-6.04, 1.31, 20.89], [-1.09, 4.22, 19.91], [-7.43, 0.17, 19.93], [-2.7, 3.14, 19.01], [-3.91, 0.61, 19.14], [-7.8, -0.93, 30.96], [-0.99, 2.55, 30.66], [-2.87, -1.09, 29.62], [-1.91, 1.31, 29.52], [-4.37, -2.22, 28.74], [-7.18, 4.74, 28.65], [-7.14, -2.66, 28.29], [-0.64, 0.89, 28.22], [-5.65, -1.92, 27.19], [-6.57, -4.22, 27.13], [-4.26, -0.72, 26.24], [-5.05, -3.48, 26.13], [-6.88, -1.36, 25.83], [-0.62, 2.44, 25.74], [-2.93, -1.05, 24.78], [-1.97, 1.23, 24.71], [-4.29, -2.27, 23.8], [-7.15, 4.71, 23.66], [-7.16, -2.66, 23.38], [-0.66, 0.9, 23.24], [-5.59, -1.94, 22.37], [-6.57, -4.19, 22.26], [-4.21, -0.76, 21.4], [-5.11, -3.43, 21.12], [-6.85, -1.38, 20.93], [-0.57, 2.47, 20.72], [-2.88, -0.98, 20.0], [-2.09, 1.31, 19.79], [-3.88, -2.22, 18.63], [-7.34, 4.47, 18.71]], "relaxed_positions_A": [[-3.65, -2.11, 7.44], [-5.48, -3.16, 8.2], [-5.47, -1.05, 10.07], [-3.65, -2.11, 11.32], [-5.49, -3.15, 12.76], [-5.46, -1.05, 14.29], [-3.67, -2.17, 15.78], [-5.52, -3.14, 17.32], [-5.48, 1.05, 7.44], [-7.3, 0.0, 8.2], [-7.3, 2.11, 10.07], [-5.48, 1.05, 11.32], [-7.29, -0.01, 12.74], [-7.32, 2.11, 14.3], [-5.5, 1.07, 15.79], [-7.36, -0.09, 17.06], [-1.83, 1.05, 7.44], [-3.65, 0.0, 8.2], [-3.65, 2.11, 10.07], [-1.83, 1.05, 11.32], [-3.63, 0.0, 12.77], [-3.67, 2.12, 14.32], [-1.8, 1.0, 15.75], [-3.64, -0.01, 17.21], [-3.65, 4.21, 7.44], [-5.48, 3.16, 8.2], [-5.47, 5.27, 10.07], [-3.65, 4.21, 11.32], [-5.48, 3.15, 12.75], [-5.48, 5.26, 14.35], [-3.73, 4.33, 15.91], [-5.57, 3.18, 17.23], [-7.3, 4.21, 7.44], [-0.0, 0.0, 8.2], [-7.3, -4.21, 10.07], [-7.3, 4.21, 11.32], [-1.86, 9.47, 12.76], [-7.29, -4.24, 14.33], [-7.33, 4.21, 15.84], [-7.29, -6.3, 17.42], [-7.3, -2.11, 7.44], [-1.83, 3.16, 8.2], [-1.82, 5.27, 10.07], [-7.3, -2.11, 11.32], [-1.8, 3.16, 12.76], [-1.86, 5.28, 14.32], [-7.25, -2.19, 15.73], [-1.86, 3.13, 17.14], [-1.83, 7.37, 7.44], [-3.65, 6.32, 8.2], [-1.82, -1.05, 10.07], [-1.83, 7.37, 11.32], [-3.68, 6.33, 12.78], [-1.81, -1.08, 14.37], [-1.9, 7.5, 15.98], [-3.69, 6.32, 17.5], [-2.26, 0.17, 31.04], [-4.57, 6.81, 30.74], [-6.45, 3.17, 29.69], [-5.5, 5.57, 29.6], [-7.95, 2.04, 28.82], [-1.64, 5.84, 28.73], [-3.43, 7.92, 28.37], [-4.22, 5.14, 28.3], [-1.93, 8.66, 27.27], [-2.85, 6.36, 27.21], [-7.84, 3.54, 26.32], [-1.33, 7.1, 26.2], [-1.34, -0.26, 25.91], [-4.2, 6.7, 25.82], [-6.51, 3.21, 24.86], [-5.55, 5.49, 24.79], [-7.88, 2.0, 23.86], [-1.62, 5.83, 23.75], [-3.45, 7.94, 23.42], [-4.22, 5.19, 23.34], [-1.89, 8.66, 22.43], [-2.85, 6.39, 22.33], [-7.92, 3.57, 21.34], [-1.36, 7.17, 21.24], [-1.25, -0.29, 20.85], [-4.09, 6.62, 20.72], [-6.5, 3.1, 20.11], [-5.57, 5.34, 19.92], [-7.49, 1.9, 18.6], [-1.77, 5.76, 18.73], [-5.91, 4.39, 31.04], [-6.4, 1.54, 30.74], [-0.98, 4.22, 29.69], [-7.32, 0.3, 29.6], [-2.48, 3.09, 28.82], [-3.46, 0.57, 28.73], [-5.25, 2.65, 28.37], [-6.04, -0.12, 28.3], [-3.75, 3.39, 27.27], [-4.67, 1.1, 27.21], [-2.36, 4.6, 26.32], [-3.15, 1.83, 26.2], [-4.99, 3.95, 25.91], [-6.03, 1.44, 25.82], [-1.04, 4.26, 24.86], [-7.37, 0.22, 24.79], [-2.4, 3.06, 23.91], [-3.46, 0.55, 23.8], [-5.25, 2.64, 23.48], [-6.05, -0.11, 23.37], [-3.71, 3.39, 22.48], [-4.65, 1.09, 22.4], [-2.39, 4.6, 21.44], [-3.07, 1.85, 21.48], [-5.0, 3.87, 21.07], [-5.95, 1.36, 20.89], [-1.05, 4.26, 20.04], [-7.38, 0.15, 19.94], [-2.58, 3.14, 19.17], [-3.82, 0.71, 19.22], [-7.73, -0.88, 31.04], [-0.93, 2.6, 30.74], [-2.8, -1.05, 29.69], [-1.85, 1.36, 29.6], [-4.3, -2.18, 28.82], [-7.11, 4.79, 28.73], [-7.08, -2.62, 28.37], [-0.57, 0.93, 28.3], [-5.58, -1.87, 27.27], [-6.5, -4.17, 27.21], [-4.19, -0.67, 26.32], [-4.98, -3.44, 26.2], [-6.82, -1.31, 25.91], [-0.55, 2.49, 25.82], [-2.86, -1.01, 24.86], [-1.9, 1.28, 24.79], [-4.22, -2.22, 23.88], [-7.08, 4.75, 23.73], [-7.09, -2.63, 23.45], [-0.61, 0.95, 23.3], [-5.55, -1.89, 22.44], [-6.5, -4.15, 22.32], [-4.2, -0.72, 21.46], [-4.98, -3.38, 21.25], [-6.78, -1.36, 21.01], [-0.48, 2.52, 20.82], [-2.85, -0.99, 20.06], [-2.03, 1.28, 19.93], [-3.9, -2.3, 18.74], [-7.22, 4.55, 18.77]], "largest_force_eV_per_A": 0.069}, "run_times": ["structure search with the learned potential PET-MAD and D3 (146 atoms): 506 s on 16 vCPUs (AMD EPYC).", "r²SCAN+rVV10 relaxation of a slab in our DFT code, 3 runs (56 to 146 atoms): 73 to 778 s each on 16 vCPUs (Intel Xeon).", "r²SCAN+rVV10 single point of a slab in our DFT code, 3 runs (56 to 146 atoms): 34 to 425 s each on 16 vCPUs (Intel Xeon)."]}